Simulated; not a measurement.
{"formula": "Ti2ZnSn", "space_group": "I4/mmm", "property": "Bader charges", "method": {"name": "r²SCAN, with Bader's analysis of the density", "program": "our DFT code", "known_error": "In our tests on over 100 crystals, our DFT code's and VASP's mean charges of an element differed by 0.01 e in the median, and by about 0.3 e at most, in perchlorates, where our DFT code's match a calculation with all the electrons."}, "notes": ["A Bader charge is not an oxidation state: in a salt it's usually smaller, and in an alloy it also counts how the atoms share the space.", "Our own script averages the atoms' charges, and gives any maximum of the density on a bond between two like atoms of a non-metal or metalloid to those atoms.", "Electrons between the atoms, as in an electride, count as an atom's unless the density has a maximum there.", "The values leave out spin–orbit coupling."], "values": {"mean_charges_e": {"Ti": 0.9, "Zn": -0.69, "Sn": -1.1}, "mean_basin_volumes_Å3": {"Ti": 12.8, "Zn": 17.6, "Sn": 24.8}}, "structure": {"cell": {"a": 4.054, "c": 8.283}, "sites": [["Ti", "4d", 0, 0.5, 0.25], ["Zn", "2a", 0, 0, 0], ["Sn", "2b", 0, 0, 0.5]], "relaxed_in": "r²SCAN", "starting_structure": "a calculated one from the Alexandria database"}, "ground_state": {"method": "r²SCAN", "program": "our DFT code", "energy_above_hull_meV_per_atom": 66, "magnetic_order": "none"}, "run_times": {"this_property": ["Our DFT code, r²SCAN single point with Bader charges (4 atoms, 3,200 k-points): 12 s on 4 vCPUs (AMD EPYC)."]}}